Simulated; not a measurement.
{"formula": "Rb2TlErF6", "space_group": "P2_1/c", "property": "effective masses", "method": {"name": "r²SCAN without spin–orbit coupling or phonons, as the bare bands' conductivity masses, averaged over each edge's carriers at 300 K", "program": "Our DFT code and BoltzTraP2 26.3.1", "known_error": "Without spin–orbit coupling, masses in compounds of Tl, Pb, Bi, Po or At can be far off, and in our tests on two lead chalcogenides were about four times the measured ones or more."}, "notes": ["A carrier's mass is the harmonic mean over directions.", "The distance to the next band is the least at one k-point, among the states within 0.1 eV of the edge.", "Spin–orbit coupling on its heavy atoms can change the masses markedly.", "Real 4f levels, which are left out, can lie within the gap, and then take the place of a band edge.", "Coordinates of k are in the reciprocal axes of the conventional cell.", "The remaining notes are on the crystal's structure and ground state.", "Er is calculated as trivalent, with its 4f electrons held in the core, so their moment and levels are left out. Its PAW file is pslibrary's, regenerated with an added f projector that was set by agreement with VASP.", "The ground state leaves out spin–orbit coupling, which may narrow its gap.", "The gap in r²SCAN is usually too narrow, but the 4f levels that are left out, above all Pr's and Tb's, can really lie inside a wide gap, and make the real one narrower still."], "values": {"electron_mass_mₑ": 1.5, "electron_masses_by_direction_mₑ": {"along b": 1.4, "at 4° from c": 1.6, "at 4° from the normal to the bc plane": 1.7}, "electron_density_of_states_mass_mₑ": 2.0, "effective_density_of_conduction_states_at_300_K_per_cm3": 7.3e+19, "conduction_bottom_at": "zone-boundary point k = (0.5, 0, 0)", "distance_to_the_next_conduction_band_eV": 0.0, "hole_mass_mₑ": 1.8, "hole_masses_by_direction_mₑ": {"along b": 1.7, "at 4° from a": 1.8, "at 4° from the normal to the ab plane": 2.0}, "hole_density_of_states_mass_mₑ": 3.9, "effective_density_of_valence_states_at_300_K_per_cm3": 1.9e+20, "valence_top_at": "zone-boundary point k = (0, 0.5, 0.5)", "distance_to_the_next_valence_band_eV": 0.0}, "structure": {"cell": {"a": 6.522, "b": 6.776, "c": 11.271, "beta": 124.8}, "sites": [["Rb", "4e", 0.2311, 0.049, 0.7471], ["Tl", "2a", 0, 0, 0], ["Er", "2d", 0.5, 0, 0.5], ["F", "4e", 0.191, 0.1765, 0.4563], ["F", "4e", 0.2644, 0.7433, 0.4337], ["F", "4e", 0.3857, 0.0511, 0.2824]], "relaxed_in": "r²SCAN", "starting_structure": "a calculated one from the Alexandria database"}, "ground_state": {"method": "r²SCAN", "program": "our DFT code", "energy_above_hull_meV_per_atom": 34, "magnetic_order_without_4f_moments": "none"}, "notes_on_the_results": {"notes": ["The valence band comes within 0.02 eV of its top at the zone-boundary point k = (0.5, 0, 0) too.", "Two bands meet at the valence top, to within 5 meV."]}, "run_times": {"this_property": ["Our DFT code, r²SCAN single point with band energies, 6 runs (20 atoms, 24 k-points): from 8 s (bands at 45 k-points) to 40 s (bands at 320 k-points) on 16 vCPUs, summing to 2.7 min.", "BoltzTraP2, band interpolation and Boltzmann transport (20 atoms, 4 bands, 563 irreducible k-points): 17 s on 4 vCPUs (AMD EPYC).", "Together these used 44 vCPU-minutes."]}}